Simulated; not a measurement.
{"series": "Exchange of Cl in PCl3 with a co-reactant, in the gas", "what_changes": "the co-reactant", "about": "These values are gathered from the members' own records, and the series may have further members that aren't given here. A pair of members is compared in the methods that have both. The methods disagree on it if two put it in opposite orders, each by more than any stated margin, and it's otherwise too close to tell if one is within that margin. Signs are counted likewise. A percentage is null where the mean size is within the margin. Agreement between methods doesn't show that they're right.", "quantities": [{"quantity": "the reaction's enthalpy at 298 K, in kJ/mol", "methods_and_checks": ["Single points, in Gaussian bases, on PBE0-D3(BJ) structures, with shared vibrational and spin–orbit terms. CCSD(T) is in a triple-zeta basis, with MP2's correction to quadruple zeta. A member may never have been made. The check that follows covers only the members that are marked as within it. On 30 measured exchange enthalpies (nearly all the mean, per ligand, of replacing all of a centre's halides, methyls or hydrides with HF or water), ωB97M-V is off by a mean of 5 kJ/mol (11%), and passes the marks that were set beforehand."], "members": [{"member": "HF, which leaves F on the centre and gives H–Cl", "note": "It's within the check.", "ωB97M-V": -36.3, "PBE0-D3(BJ)": -24.7, "r²SCAN-D4": -32.9, "ωB97M(2)": -35.7, "CCSD(T)": -31.8}, {"member": "NH3, which leaves NH2 on the centre and gives H–Cl", "ωB97M-V": -4.1, "PBE0-D3(BJ)": -0.2, "r²SCAN-D4": 2.1, "ωB97M(2)": -5.4, "CCSD(T)": -4.4}, {"member": "H2O, which leaves OH on the centre and gives H–Cl", "ωB97M-V": -26.3, "PBE0-D3(BJ)": -18.5, "r²SCAN-D4": -21.7, "ωB97M(2)": -27.1, "CCSD(T)": -24.7}], "agreement": {"margin": 4.0, "all methods": {"on_each_member's_sign": {"agree": 2, "disagree": 0, "too_close_to_tell": 1}, "on_each_pair's_order": {"agree": 3, "disagree": 0}}, "PBE0-D3(BJ) against ωB97M-V": {"on_each_member's_sign": {"agree": 2, "disagree": 0, "too_close_to_tell": 1}, "on_each_pair's_order": {"agree": 3, "disagree": 0}, "mean_difference": 7.77, "mean_absolute_difference_as_percent_of_the_mean_size": 34.9, "mean_absolute_difference_in_changes_between_members_as_percent_of_their_mean_size": 23.9}, "r²SCAN-D4 against ωB97M-V": {"on_each_member's_sign": {"agree": 2, "disagree": 0, "too_close_to_tell": 1}, "on_each_pair's_order": {"agree": 3, "disagree": 0}, "mean_difference": 4.73, "mean_absolute_difference_as_percent_of_the_mean_size": 21.3, "mean_absolute_difference_in_changes_between_members_as_percent_of_their_mean_size": 8.7}, "ωB97M(2) against ωB97M-V": {"on_each_member's_sign": {"agree": 3, "disagree": 0}, "on_each_pair's_order": {"agree": 3, "disagree": 0}, "mean_difference": -0.5, "mean_absolute_difference_as_percent_of_the_mean_size": 4.0, "mean_absolute_difference_in_changes_between_members_as_percent_of_their_mean_size": 5.9}, "CCSD(T) against ωB97M-V": {"on_each_member's_sign": {"agree": 3, "disagree": 0}, "on_each_pair's_order": {"agree": 3, "disagree": 0}, "mean_difference": 1.93, "mean_absolute_difference_as_percent_of_the_mean_size": 9.6, "mean_absolute_difference_in_changes_between_members_as_percent_of_their_mean_size": 14.9}}}, {"quantity": "the saddle point's enthalpy over the separate reactants at 298 K, in kJ/mol", "methods_and_checks": ["Single points, in Gaussian bases, on PBE0-D3(BJ) structures, with shared vibrational and spin–orbit terms. CCSD(T) is in a triple-zeta basis, with MP2's correction to quadruple zeta. A member may never have been made. The check that follows covers only the members that are marked as within it. A check on 9 measured activation energies (of β-hydride elimination from alkyls of B, Al and Ga, and of the decay of SiH4, Si2H6 and GeH4) missed its marks, as only 5 gave a saddle in PBE0. With ωB97M-V added for such saddles, 9 of the same cases give one, and ωB97M-V is off by a mean of 10 kJ/mol (6.3%), and most on Si2H6, whose saddle lies under its products. Its changes between like molecules are 83% off, and too few are clear for a verdict. Any complex of the two reactants isn't calculated here. Where a Lewis acid meets a base such as NH3 or H2O, the barrier from their complex can be higher by 100 kJ/mol or more."], "members": [{"member": "HF, which leaves F on the centre and gives H–Cl", "ωB97M-V": 139.1, "PBE0-D3(BJ)": 135.7, "r²SCAN-D4": 120.3, "ωB97M(2)": 147.7, "CCSD(T)": 154.2}, {"member": "NH3, which leaves NH2 on the centre and gives H–Cl", "ωB97M-V": 37.4, "PBE0-D3(BJ)": 27.5, "r²SCAN-D4": 26.9, "ωB97M(2)": 38.1, "CCSD(T)": 41.6}, {"member": "H2O, which leaves OH on the centre and gives H–Cl", "ωB97M-V": 177.7, "PBE0-D3(BJ)": 170.0, "r²SCAN-D4": 155.5, "ωB97M(2)": 182.8, "CCSD(T)": 187.2}], "agreement": {"margin": 4.0, "all methods": {"on_each_member's_sign": {"agree": 3, "disagree": 0}, "on_each_pair's_order": {"agree": 3, "disagree": 0}}, "PBE0-D3(BJ) against ωB97M-V": {"on_each_member's_sign": {"agree": 3, "disagree": 0}, "on_each_pair's_order": {"agree": 3, "disagree": 0}, "mean_difference": -7.0, "mean_absolute_difference_as_percent_of_the_mean_size": 5.9, "mean_absolute_difference_in_changes_between_members_as_percent_of_their_mean_size": 4.6}, "r²SCAN-D4 against ωB97M-V": {"on_each_member's_sign": {"agree": 3, "disagree": 0}, "on_each_pair's_order": {"agree": 3, "disagree": 0}, "mean_difference": -17.2, "mean_absolute_difference_as_percent_of_the_mean_size": 14.5, "mean_absolute_difference_in_changes_between_members_as_percent_of_their_mean_size": 8.3}, "ωB97M(2) against ωB97M-V": {"on_each_member's_sign": {"agree": 3, "disagree": 0}, "on_each_pair's_order": {"agree": 3, "disagree": 0}, "mean_difference": 4.8, "mean_absolute_difference_as_percent_of_the_mean_size": 4.1, "mean_absolute_difference_in_changes_between_members_as_percent_of_their_mean_size": 5.6}, "CCSD(T) against ωB97M-V": {"on_each_member's_sign": {"agree": 3, "disagree": 0}, "on_each_pair's_order": {"agree": 3, "disagree": 0}, "mean_difference": 9.6, "mean_absolute_difference_as_percent_of_the_mean_size": 8.1, "mean_absolute_difference_in_changes_between_members_as_percent_of_their_mean_size": 7.8}}}]}